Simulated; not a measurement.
{"title": "The residual resistivity of amorphous Co65Ta35", "composition, at.%": {"Co": 65.0, "Ta": 35.0}, "series": ["The residual resistivity of amorphous Co–Ta"], "method": "The Kubo–Greenwood formula, summed by our own script on the levels and velocities of plane-wave PAW DFT in VASP 6.6.1, in PBEsol, r²SCAN and LDA, all on structures that PBEsol relaxed at 400 eV on 2×2×2 k-points. Each method has one self-consistent run on each cell, on 8 other inequivalent k-points, at 400 eV, with a Gaussian smearing of 0.1 eV and the PBE PAW datasets Co and Ta. The moments are collinear and began parallel, but were free to turn over, and no other magnetic order was tried. Each spin's resistivity is fitted alone, and the two are combined in parallel, as if no spin flipped. PBEsol comes first, since r²SCAN tends to overestimate metals' moments. Since weak moments are easily lost, each run's charge first settled without spin, and moments of 0.8 μB on each Co then had 20 steps of plain mixing, before Pulay's. The atoms' relaxation lacked that care, and may have had smaller moments or none. A periodic cell conducts perfectly by itself, so each one's conductivity, as a mean over directions, was summed with an added scattering rate η of 0.1 to 0.5 eV (a Lorentzian's half width), and fitted to 1/(ρ + aη) + cη. The result is the cells' mean ρ, and the extrapolation is our own. The atoms are at rest, so it leaves out phonons, as well as grain boundaries, surfaces, spin–orbit coupling and localisation beyond the cell.", "structures found by": "Three glasses of 140 atoms in a cube were quenched on the learned potential PET-MAD-XS, which has no spin, with every mass set to 40 u. Each random packing was held at 4200 K for 4 ps, cooled to 1260 K at a fixed volume, in 20 ps, and then further at zero pressure. The learned potential PET-MAD relaxed its atoms, and PBEsol then relaxed those and its volume. That is a far faster quench than any real one, and a deposited film may be less dense, differently ordered, partly crystalline or of several phases.", "our tests": "We haven't tested the size of the glass's cell, or the speed of its quench.", "lab check": "This method missed its lab check on glasses. r²SCAN (or PBEsol, for one with moments) was off by a factor of 1.5 on average, where our limit for passing is 1.35, against the measured resistivities of 14 amorphous alloys of transition metals with Si, Al or N. It was too low for 12 of them, and sevenfold too low for the richest in Si. It also put two of Ti with Si in the wrong order, among three pairs that differ only in composition. All were of two elements, only one had N, and none had Cu, Ru, Rh, Ir, B, C, O or two transition metals.", "doubts": ["Its moments began parallel, and its electrons' spins never flip. Unaligned moments or spin–orbit coupling could raise the value. r²SCAN tends to overestimate metals' moments.", "Some of these results are doubtful; see the notes after them."], "what failed in a cell": ["In r²SCAN: It passed its time limit."], "results": {"r²SCAN": {"the residual resistivity, in µΩ·cm": 171, "the same from each cell alone, µΩ·cm": [167, 175], "the same from η of 0.2 to 0.6 eV, µΩ·cm": 168, "the same for each spin alone, along the starting moments and against them, as a mean over the cells with spin, µΩ·cm": [320, 360]}, "LDA": {"the residual resistivity, in µΩ·cm": 144, "the same from each cell alone, µΩ·cm": [142, 146], "the same from η of 0.2 to 0.6 eV, µΩ·cm": 142, "the same for each spin alone, along the starting moments and against them, as a mean over the cells with spin, µΩ·cm": [290, 290]}}, "the methods' range, as % of their mean": 17, "each element's rough share of the states at the Fermi level within the atoms' spheres, in PBEsol, %": {"Co": 80, "Ta": 20}, "the first cell": {"vectors, Å": [[12.088, 0.0, 0.0], [0.0, 12.088, 0.0], [0.0, 0.0, 12.088]]}, "notes_on_the_results": {"doubts": ["It rests on only 2 of the three cells."]}, "run_times": ["melting and quenching, on the learned potential PET-MAD-XS, 3 runs (140 atoms): 1,798 to 1,844 s each on 4 vCPUs (Intel Xeon).", "relaxations with the learned potential PET-MAD, and not DFT, 3 runs (140 atoms): 31 to 50 s each on 4 vCPUs (AMD EPYC).", "PBEsol test for moments, in VASP, 3 runs (140 atoms): 1,394 to 2,370 s each on 32 vCPUs (AMD EPYC).", "PBEsol relaxation, in VASP, 12 runs (140 atoms): 3,423 to 10,172 s each on 32 vCPUs (AMD EPYC, Intel Xeon).", "single point with optical matrix elements, in VASP, with no result as it passed its time limit: 36,004 s on 32 vCPUs (AMD EPYC).", "PBEsol single point with optical matrix elements, in VASP, 3 runs (140 atoms): 2,845 to 5,243 s each on 32 vCPUs (AMD EPYC).", "LDA single point with optical matrix elements, in VASP, 3 runs (140 atoms): 2,601 to 3,256 s each on 32 vCPUs (AMD EPYC, Intel Xeon).", "r²SCAN single point with optical matrix elements, in VASP, 2 runs (140 atoms): 10,408 to 17,093 s each on 32 vCPUs (AMD EPYC)."]}